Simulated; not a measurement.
{"material": "amorphous Si₀.₈B₀.₂O₁.₉ on GaN", "family": "amorphous insulators on GaN and silicon carbide", "design": {"channel": "GaN", "host": "Si", "guest": "B", "share": 0.2, "nitrogen": 0}, "what": "one periodic stack of amorphous Si₀.₈B₀.₂O₁.₉ and GaN(0001), with two interfaces", "formula": "Ga120B8H18N120O85Si32", "method": "Quenched from the melt with the learned potential PET-MAD, and partly relaxed in r²SCAN with the channel's inner planes held. The barriers use this stack's line-up, HSE06 edges for the channel, and dielectric-dependent PBE0 edges for the vibrating glass. The channel is two mirrored halves, whose backs are capped with hydrogen and face each other across a gap.", "check_against_measurements": {"summary": "Barriers for holes were compared with 18 photoemission values from three groups, mostly of simple oxides on GaN. A change of insulator within one group's values was 0.63 eV off, against 1.03 eV for predicting no change, but among the metal oxides alone it was hardly better than predicting no change. Barriers for electrons failed the same check (1.6 eV off, no better than no change), and oxynitrides, the interface's own dipole and the other properties are unchecked.", "properties": {"barrier for holes": {"bar": "missed, with an error in a change of 0.63 eV, where 0.5 was allowed and predicting no change gives 1.03", "least_change_taken_as_resolved": "0.65 eV"}}, "failed": {"barrier for electrons": "an error in a change of 1.63 eV, against a bar of 0.50 and 1.60 for predicting no change"}}, "known_limit": "Against 12 measured cases on GaN and SiC, ten of this method's conduction edges were within about 0.8 eV, as often high as low. MgO's was about 3 eV too low, and that of an oxide of Al and Ti 1.5 eV too high. So a change in the barrier for electrons between insulators was no better than predicting none.", "caveats": ["By our own rule, a cell is partly crystallised if its cations' strongest Bragg peak is over half a perfect crystal's. Glassy ones have 0.15 to 0.4 of it, and some lie between.", "The hybrid's gaps of these glasses can miss those of real films by about 2 eV either way. Silica's is 9.9 eV against a measured 8.9 (Afanas'ev and Stesmans, 2000), and MgO's barriers on GaN are 2.3 eV for holes and 0.1 for electrons, against a measured 1.2 and 2.8 (Supardan and colleagues, 2019)."], "against_photoemission": "This very pair wasn't compared. In the check's SiO₂ on GaN, the barrier for holes is within 0.1 eV of the median of 2 series of measurements (whose values span 1.2 eV). This design may miss by another amount.", "quench_ps": 13.8, "partly_crystallised": false, "strongest_bragg_peak_of_the_cations": 0.264, "barriers_ev": {"electrons": 4.001, "holes": 2.962}, "r2scan_gap_at_one_k_point_ev": 2.379, "largest_force_left_ev_angstrom": 0.097, "structure_from_learned_potential": {"lattice_angstrom": [[9.567, 5.524, 0.0], [-9.567, 5.524, 0.0], [0.0, 0.0, 47.167]], "sites_fractional": [["Ga", 0.9837, 0.4877, 0.5927], ["Ga", 0.1589, 0.8274, 0.5973], ["Ga", 0.9975, 0.9959, 0.5915], ["Ga", 0.1741, 0.3303, 0.5926], ["Ga", 0.3172, 0.6493, 0.5954], ["Ga", 0.3306, 0.1603, 0.5978], ["Ga", 0.5037, 0.4984, 0.5965], ["Ga", 0.6587, 0.8335, 0.5952], ["Ga", 0.5, 0.0085, 0.5959], ["Ga", 0.6701, 0.3228, 0.5975], ["Ga", 0.826, 0.6608, 0.5954], ["Ga", 0.8356, 0.1657, 0.5886], ["N", 0.1552, 0.6589, 0.5821], ["N", 0.3272, 0.9936, 0.5827], ["N", 0.1692, 0.1633, 0.5797], ["N", 0.339, 0.4968, 0.5805], ["N", 0.485, 0.8287, 0.5835], ["N", 0.5009, 0.3277, 0.5838], ["N", 0.6635, 0.6698, 0.5817], ["N", 0.8284, 0.9957, 0.58], ["N", 0.6687, 0.1616, 0.5794], ["N", 0.8239, 0.4968, 0.5795], ["N", 0.9945, 0.826, 0.5815], ["N", 0.0057, 0.3307, 0.5807], ["Ga", 0.1656, 0.6667, 0.5404], ["Ga", 0.332, 0.9993, 0.5409], ["Ga", 0.1683, 0.1666, 0.5392], ["Ga", 0.3354, 0.5003, 0.5396], ["Ga", 0.4975, 0.833, 0.5409], ["Ga", 0.5001, 0.3325, 0.5415], ["Ga", 0.6662, 0.6668, 0.5404], ["Ga", 0.8323, 0.9982, 0.5387], ["Ga", 0.6655, 0.1666, 0.5387], ["Ga", 0.8313, 0.4997, 0.5393], ["Ga", 0.9993, 0.8309, 0.5401], ["Ga", 0.002, 0.3341, 0.5388], ["N", 0.0, 0.5, 0.5262], ["N", 0.1667, 0.8333, 0.5262], ["N", 0.0, 0.0, 0.5262], ["N", 0.1667, 0.3333, 0.5262], ["N", 0.3333, 0.6667, 0.5262], ["N", 0.3333, 0.1667, 0.5262], ["N", 0.5, 0.5, 0.5262], ["N", 0.6667, 0.8333, 0.5262], ["N", 0.5, 0.0, 0.5262], ["N", 0.6667, 0.3333, 0.5262], ["N", 0.8333, 0.6667, 0.5262], ["N", 0.8333, 0.1667, 0.5262], ["Ga", 0.0, 0.5, 0.4847], ["Ga", 0.1667, 0.8333, 0.4847], ["Ga", 0.0, 0.0, 0.4847], ["Ga", 0.1667, 0.3333, 0.4847], ["Ga", 0.3333, 0.6667, 0.4847], ["Ga", 0.3333, 0.1667, 0.4847], ["Ga", 0.5, 0.5, 0.4847], ["Ga", 0.6667, 0.8333, 0.4847], ["Ga", 0.5, 0.0, 0.4847], ["Ga", 0.6667, 0.3333, 0.4847], ["Ga", 0.8333, 0.6667, 0.4847], ["Ga", 0.8333, 0.1667, 0.4847], ["N", 0.1667, 0.6667, 0.4712], ["N", 0.3333, 1.0, 0.4712], ["N", 0.1667, 0.1667, 0.4712], ["N", 0.3333, 0.5, 0.4712], ["N", 0.5, 0.8333, 0.4712], ["N", 0.5, 0.3333, 0.4712], ["N", 0.6667, 0.6667, 0.4712], ["N", 0.8333, 1.0, 0.4712], ["N", 0.6667, 0.1667, 0.4712], ["N", 0.8333, 0.5, 0.4712], ["N", 0.0, 0.8333, 0.4712], ["N", 1.0, 0.3333, 0.4712], ["Ga", 0.1667, 0.6667, 0.4297], ["Ga", 0.3333, 1.0, 0.4297], ["Ga", 0.1667, 0.1667, 0.4297], ["Ga", 0.3333, 0.5, 0.4297], ["Ga", 0.5, 0.8333, 0.4297], ["Ga", 0.5, 0.3333, 0.4297], ["Ga", 0.6667, 0.6667, 0.4297], ["Ga", 0.8333, 1.0, 0.4297], ["Ga", 0.6667, 0.1667, 0.4297], ["Ga", 0.8333, 0.5, 0.4297], ["Ga", 0.0, 0.8333, 0.4297], ["Ga", 1.0, 0.3333, 0.4297], ["N", 0.0, 0.5, 0.4161], ["N", 0.1667, 0.8333, 0.4161], ["N", 0.0, 0.0, 0.4161], ["N", 0.1667, 0.3333, 0.4161], ["N", 0.3333, 0.6667, 0.4161], ["N", 0.3333, 0.1667, 0.4161], ["N", 0.5, 0.5, 0.4161], ["N", 0.6667, 0.8333, 0.4161], ["N", 0.5, 0.0, 0.4161], ["N", 0.6667, 0.3333, 0.4161], ["N", 0.8333, 0.6667, 0.4161], ["N", 0.8333, 0.1667, 0.4161], ["Ga", 0.0, 0.5, 0.3746], ["Ga", 0.1667, 0.8333, 0.3746], ["Ga", 0.0, 0.0, 0.3746], ["Ga", 0.1667, 0.3333, 0.3746], ["Ga", 0.3333, 0.6667, 0.3746], ["Ga", 0.3333, 0.1667, 0.3746], ["Ga", 0.5, 0.5, 0.3746], ["Ga", 0.6667, 0.8333, 0.3746], ["Ga", 0.5, 0.0, 0.3746], ["Ga", 0.6667, 0.3333, 0.3746], ["Ga", 0.8333, 0.6667, 0.3746], ["Ga", 0.8333, 0.1667, 0.3746], ["N", 0.1667, 0.6667, 0.361], ["N", 0.3333, 1.0, 0.361], ["N", 0.1667, 0.1667, 0.361], ["N", 0.3333, 0.5, 0.361], ["N", 0.5, 0.8333, 0.361], ["N", 0.5, 0.3333, 0.361], ["N", 0.6667, 0.6667, 0.361], ["N", 0.8333, 1.0, 0.361], ["N", 0.6667, 0.1667, 0.361], ["N", 0.8333, 0.5, 0.361], ["N", 0.0, 0.8333, 0.361], ["N", 1.0, 0.3333, 0.361], ["H", 0.3333, 1.0, 0.3394], ["H", 0.1667, 0.1667, 0.3394], ["H", 0.3333, 0.5, 0.3394], ["H", 0.5, 0.8333, 0.3394], ["H", 0.6667, 0.6667, 0.3394], ["H", 0.6667, 0.1667, 0.3394], ["H", 0.8333, 0.5, 0.3394], ["H", 0.0, 0.8333, 0.3394], ["H", 1.0, 0.3333, 0.3394], ["Ga", 0.9985, 0.5065, 0.0007], ["Ga", 0.1682, 0.8364, 0.0026], ["Ga", 0.0014, 0.0081, 0.9986], ["Ga", 0.1626, 0.3452, 0.9971], ["Ga", 0.3357, 0.6683, 0.9996], ["Ga", 0.3325, 0.168, 0.0001], ["Ga", 0.5011, 0.4989, 0.0026], ["Ga", 0.6674, 0.8353, 0.0041], ["Ga", 0.5049, 0.0004, 0.001], ["Ga", 0.6678, 0.3331, 0.997], ["Ga", 0.8303, 0.6669, 0.0049], ["Ga", 0.8319, 0.1669, 0.9978], ["N", 0.1702, 0.6697, 0.0138], ["N", 0.3364, 0.0012, 0.0137], ["N", 0.167, 0.1771, 0.0124], ["N", 0.3341, 0.5014, 0.0132], ["N", 0.5001, 0.8325, 0.0157], ["N", 0.501, 0.33, 0.0131], ["N", 0.6666, 0.669, 0.0161], ["N", 0.8351, 0.0022, 0.0136], ["N", 0.6693, 0.1699, 0.0131], ["N", 0.8266, 0.4982, 0.0146], ["N", 0.9994, 0.8374, 0.0142], ["N", 0.995, 0.3372, 0.0129], ["Ga", 0.1675, 0.6666, 0.0552], ["Ga", 0.3346, 0.0005, 0.0552], ["Ga", 0.1669, 0.1691, 0.0541], ["Ga", 0.3325, 0.4998, 0.0547], ["Ga", 0.4992, 0.8329, 0.056], ["Ga", 0.5011, 0.3321, 0.0547], ["Ga", 0.6663, 0.6669, 0.0567], ["Ga", 0.8346, 0.0014, 0.055], ["Ga", 0.6681, 0.1679, 0.0543], ["Ga", 0.8318, 0.498, 0.0555], ["Ga", 0.0003, 0.8349, 0.0556], ["Ga", 0.9993, 0.3333, 0.0543], ["N", 0.0, 0.5, 0.0686], ["N", 0.1667, 0.8333, 0.0686], ["N", 0.0, 0.0, 0.0686], ["N", 0.1667, 0.3333, 0.0686], ["N", 0.3333, 0.6667, 0.0686], ["N", 0.3333, 0.1667, 0.0686], ["N", 0.5, 0.5, 0.0686], ["N", 0.6667, 0.8333, 0.0686], ["N", 0.5, 0.0, 0.0686], ["N", 0.6667, 0.3333, 0.0686], ["N", 0.8333, 0.6667, 0.0686], ["N", 0.8333, 0.1667, 0.0686], ["Ga", 0.0, 0.5, 0.1101], ["Ga", 0.1667, 0.8333, 0.1101], ["Ga", 0.0, 0.0, 0.1101], ["Ga", 0.1667, 0.3333, 0.1101], ["Ga", 0.3333, 0.6667, 0.1101], ["Ga", 0.3333, 0.1667, 0.1101], ["Ga", 0.5, 0.5, 0.1101], ["Ga", 0.6667, 0.8333, 0.1101], ["Ga", 0.5, 0.0, 0.1101], ["Ga", 0.6667, 0.3333, 0.1101], ["Ga", 0.8333, 0.6667, 0.1101], ["Ga", 0.8333, 0.1667, 0.1101], ["N", 0.1667, 0.6667, 0.1237], ["N", 0.3333, 1.0, 0.1237], ["N", 0.1667, 0.1667, 0.1237], ["N", 0.3333, 0.5, 0.1237], ["N", 0.5, 0.8333, 0.1237], ["N", 0.5, 0.3333, 0.1237], ["N", 0.6667, 0.6667, 0.1237], ["N", 0.8333, 1.0, 0.1237], ["N", 0.6667, 0.1667, 0.1237], ["N", 0.8333, 0.5, 0.1237], ["N", 0.0, 0.8333, 0.1237], ["N", 1.0, 0.3333, 0.1237], ["Ga", 0.1667, 0.6667, 0.1652], ["Ga", 0.3333, 1.0, 0.1652], ["Ga", 0.1667, 0.1667, 0.1652], ["Ga", 0.3333, 0.5, 0.1652], ["Ga", 0.5, 0.8333, 0.1652], ["Ga", 0.5, 0.3333, 0.1652], ["Ga", 0.6667, 0.6667, 0.1652], ["Ga", 0.8333, 1.0, 0.1652], ["Ga", 0.6667, 0.1667, 0.1652], ["Ga", 0.8333, 0.5, 0.1652], ["Ga", 0.0, 0.8333, 0.1652], ["Ga", 1.0, 0.3333, 0.1652], ["N", 0.0, 0.5, 0.1788], ["N", 0.1667, 0.8333, 0.1788], ["N", 0.0, 0.0, 0.1788], ["N", 0.1667, 0.3333, 0.1788], ["N", 0.3333, 0.6667, 0.1788], ["N", 0.3333, 0.1667, 0.1788], ["N", 0.5, 0.5, 0.1788], ["N", 0.6667, 0.8333, 0.1788], ["N", 0.5, 0.0, 0.1788], ["N", 0.6667, 0.3333, 0.1788], ["N", 0.8333, 0.6667, 0.1788], ["N", 0.8333, 0.1667, 0.1788], ["Ga", 0.0, 0.5, 0.2203], ["Ga", 0.1667, 0.8333, 0.2203], ["Ga", 0.0, 0.0, 0.2203], ["Ga", 0.1667, 0.3333, 0.2203], ["Ga", 0.3333, 0.6667, 0.2203], ["Ga", 0.3333, 0.1667, 0.2203], ["Ga", 0.5, 0.5, 0.2203], ["Ga", 0.6667, 0.8333, 0.2203], ["Ga", 0.5, 0.0, 0.2203], ["Ga", 0.6667, 0.3333, 0.2203], ["Ga", 0.8333, 0.6667, 0.2203], ["Ga", 0.8333, 0.1667, 0.2203], ["N", 0.1667, 0.6667, 0.2338], ["N", 0.3333, 1.0, 0.2338], ["N", 0.1667, 0.1667, 0.2338], ["N", 0.3333, 0.5, 0.2338], ["N", 0.5, 0.8333, 0.2338], ["N", 0.5, 0.3333, 0.2338], ["N", 0.6667, 0.6667, 0.2338], ["N", 0.8333, 1.0, 0.2338], ["N", 0.6667, 0.1667, 0.2338], ["N", 0.8333, 0.5, 0.2338], ["N", 0.0, 0.8333, 0.2338], ["N", 1.0, 0.3333, 0.2338], ["H", 0.3333, 1.0, 0.2555], ["H", 0.1667, 0.1667, 0.2555], ["H", 0.3333, 0.5, 0.2555], ["H", 0.5, 0.8333, 0.2555], ["H", 0.6667, 0.6667, 0.2555], ["H", 0.6667, 0.1667, 0.2555], ["H", 0.8333, 0.5, 0.2555], ["H", 0.0, 0.8333, 0.2555], ["H", 1.0, 0.3333, 0.2555], ["O", 0.2887, 0.7308, 0.6657], ["O", 0.5294, 0.7958, 0.8215], ["O", 0.79, 0.6102, 0.6326], ["O", 0.5542, 0.9852, 0.9647], ["O", 0.7759, 0.1976, 0.735], ["Si", 0.6562, 0.3439, 0.6893], ["O", 0.5217, 0.2137, 0.6749], ["O", 0.8117, 0.0428, 0.8202], ["O", 0.0861, 0.1193, 0.6779], ["O", 0.5699, 0.2814, 0.9098], ["O", 0.6868, 0.7214, 0.6687], ["B", 0.7709, 0.6839, 0.8206], ["O", 0.2753, 0.1228, 0.6357], ["O", 0.4801, 0.4449, 0.8834], ["Si", 0.5174, 0.8387, 0.951], ["O", 0.5329, 0.2704, 0.8073], ["Si", 0.2057, 0.7523, 0.7203], ["Si", 0.9289, 0.213, 0.7313], ["Si", 0.7153, 0.3134, 0.9256], ["O", 0.1292, 0.9272, 0.8602], ["Si", 0.6605, 0.5796, 0.6533], ["O", 0.0132, 0.7143, 0.9197], ["O", 0.3401, 0.9463, 0.884], ["O", 0.9641, 0.6525, 0.7828], ["O", 0.6109, 0.6435, 0.9185], ["O", 0.6716, 0.5464, 0.8171], ["O", 0.8422, 0.3614, 0.6217], ["O", 0.3143, 0.4786, 0.918], ["Si", 0.1638, 0.4424, 0.8109], ["Si", 0.6832, 0.8628, 0.6636], ["O", 0.2993, 0.5779, 0.8248], ["O", 0.0075, 0.6463, 0.8716], ["Si", 0.1687, 0.0555, 0.7908], ["Si", 0.9829, 0.7789, 0.8644], ["O", 0.3532, 0.1828, 0.8742], ["O", 0.1528, 0.7784, 0.7501], ["Si", 0.9836, 0.7106, 0.9522], ["O", 0.0648, 0.4909, 0.7949], ["O", 0.6684, 0.3337, 0.7235], ["B", 0.439, 0.1378, 0.8163], ["O", 0.7602, 0.1975, 0.9181], ["O", 0.2534, 0.3897, 0.7339], ["O", 0.8139, 0.4199, 0.8144], ["Si", 0.878, 0.1577, 0.9278], ["Si", 0.5088, 0.3151, 0.8815], ["O", 0.8425, 0.0127, 0.911], ["O", 0.2401, 0.3893, 0.7891], ["O", 0.3648, 0.875, 0.7125], ["O", 0.3256, 0.7936, 0.8381], ["O", 0.8393, 0.4057, 0.7599], ["Si", 0.1758, 0.4194, 0.6508], ["Si", 0.6612, 0.6619, 0.9506], ["B", 0.516, 0.8176, 0.8898], ["Si", 0.9939, 0.5768, 0.9028], ["O", 0.1811, 0.0171, 0.9145], ["Si", 0.2477, 0.0221, 0.8836], ["O", 0.111, 0.5381, 0.9129], ["O", 0.7293, 0.8647, 0.8613], ["O", 0.2129, 0.6086, 0.7228], ["B", 0.7598, 0.3124, 0.7395], ["O", 0.9069, 0.8306, 0.8876], ["O", 0.0127, 0.2306, 0.7608], ["B", 0.9494, 0.0639, 0.6876], ["O", 0.316, 0.1318, 0.9621], ["O", 0.4613, 0.6807, 0.8814], ["B", 0.065, 0.7748, 0.7709], ["O", 0.4461, 0.986, 0.659], ["O", 0.0197, 0.3559, 0.7132], ["O", 0.9796, 0.0847, 0.8631], ["B", 0.3865, 0.7199, 0.8279], ["Si", 0.1704, 0.0204, 0.9484], ["Si", 0.6984, 0.876, 0.8277], ["O", 0.8291, 0.7044, 0.9599], ["O", 0.8712, 0.1452, 0.9617], ["Si", 0.1378, 0.1272, 0.6451], ["O", 0.0356, 0.0231, 0.9601], ["Si", 0.1823, 0.2916, 0.7615], ["O", 0.6576, 0.4838, 0.68], ["O", 0.0068, 0.3307, 0.6554], ["O", 0.0563, 0.305, 0.8301], ["Si", 0.4205, 0.8639, 0.6811], ["O", 0.2199, 0.5363, 0.6269], ["O", 0.1412, 0.8169, 0.6359], ["O", 0.0109, 0.5642, 0.6556], ["O", 0.5611, 0.8564, 0.6841], ["O", 0.0739, 0.0892, 0.8118], ["O", 0.1062, 0.7528, 0.6944], ["O", 0.8379, 0.4551, 0.9102], ["O", 0.2501, 0.4634, 0.6813], ["Si", 0.9215, 0.4907, 0.788], ["O", 0.6279, 0.3579, 0.8573], ["Si", 0.1359, 0.7213, 0.6617], ["O", 0.5437, 0.923, 0.8712], ["Si", 0.4609, 0.5579, 0.9009], ["O", 0.7903, 0.3371, 0.6772], ["O", 0.9848, 0.5853, 0.9675], ["Si", 0.1555, 0.4318, 0.9287], ["O", 0.1289, 0.8568, 0.9625], ["O", 0.9287, 0.0844, 0.7154], ["O", 0.4809, 0.0724, 0.8356], ["O", 0.6448, 0.7975, 0.963], ["O", 0.5447, 0.1587, 0.6255], ["B", 0.5023, 0.1235, 0.6534], ["Si", 0.8657, 0.9513, 0.8816], ["O", 0.0365, 0.2765, 0.9183], ["Si", 0.4203, 0.9364, 0.8561], ["O", 0.0765, 0.8956, 0.7807], ["Si", 0.1878, 0.4584, 0.7128], ["O", 0.9984, 0.0202, 0.6289], ["O", 0.1913, 0.2959, 0.6337], ["O", 0.647, 0.8816, 0.6314], ["O", 0.3721, 0.7111, 0.9618], ["O", 0.7478, 0.7841, 0.8094], ["O", 0.8894, 0.7245, 0.8363], ["O", 0.5359, 0.8506, 0.9178], ["O", 0.5157, 0.5092, 0.6352], ["O", 0.2145, 0.1646, 0.7643], ["Si", 0.9079, 0.3993, 0.6536], ["O", 0.1566, 0.4295, 0.9632], ["Si", 0.6634, 0.3985, 0.8241], ["Si", 0.9789, 0.1332, 0.8304], ["O", 0.5597, 0.519, 0.9661], ["O", 0.8346, 0.9931, 0.6714], ["O", 0.3057, 0.07, 0.8065], ["O", 0.7027, 0.3316, 0.9591]]}, "structure_after_r2scan": {"lattice_angstrom": [[9.567, 5.524, 0.0], [-9.567, 5.524, 0.0], [0.0, 0.0, 47.167]], "sites_fractional": [["Ga", 0.986, 0.4879, 0.5929], ["Ga", 0.161, 0.8281, 0.5971], ["Ga", 0.999, 0.9968, 0.5916], ["Ga", 0.1756, 0.331, 0.5927], ["Ga", 0.3187, 0.6494, 0.5955], ["Ga", 0.333, 0.1614, 0.5974], ["Ga", 0.5055, 0.4996, 0.5963], ["Ga", 0.6617, 0.8349, 0.5951], ["Ga", 0.5017, 0.0094, 0.5958], ["Ga", 0.6712, 0.3232, 0.5973], ["Ga", 0.8275, 0.6605, 0.5951], ["Ga", 0.8369, 0.1669, 0.5895], ["N", 0.1572, 0.6595, 0.5822], ["N", 0.3291, 0.9944, 0.5826], ["N", 0.1707, 0.1643, 0.5797], ["N", 0.3402, 0.4972, 0.5805], ["N", 0.4873, 0.8292, 0.5838], ["N", 0.5025, 0.3292, 0.5835], ["N", 0.6655, 0.6707, 0.5815], ["N", 0.8307, 0.9976, 0.58], ["N", 0.6704, 0.1626, 0.5793], ["N", 0.8261, 0.4967, 0.5795], ["N", 0.9962, 0.8268, 0.5816], ["N", 0.0074, 0.3309, 0.5806], ["Ga", 0.1657, 0.6667, 0.5405], ["Ga", 0.3322, 0.9994, 0.5408], ["Ga", 0.1684, 0.1667, 0.5393], ["Ga", 0.3355, 0.5003, 0.5396], ["Ga", 0.4976, 0.833, 0.5411], ["Ga", 0.5002, 0.3327, 0.5414], ["Ga", 0.6665, 0.667, 0.5403], ["Ga", 0.8326, 0.9987, 0.5389], ["Ga", 0.666, 0.1667, 0.5387], ["Ga", 0.8314, 0.4997, 0.5393], ["Ga", 0.9995, 0.8311, 0.5402], ["Ga", 0.0021, 0.334, 0.5388], ["N", 0.0, 0.5, 0.5262], ["N", 0.1667, 0.8333, 0.5262], ["N", 0.0, 0.0, 0.5262], ["N", 0.1667, 0.3333, 0.5262], ["N", 0.3333, 0.6667, 0.5262], ["N", 0.3333, 0.1667, 0.5262], ["N", 0.5, 0.5, 0.5262], ["N", 0.6667, 0.8333, 0.5262], ["N", 0.5, 0.0, 0.5262], ["N", 0.6667, 0.3333, 0.5262], ["N", 0.8333, 0.6667, 0.5262], ["N", 0.8333, 0.1667, 0.5262], ["Ga", 0.0, 0.5, 0.4847], ["Ga", 0.1667, 0.8333, 0.4847], ["Ga", 0.0, 0.0, 0.4847], ["Ga", 0.1667, 0.3333, 0.4847], ["Ga", 0.3333, 0.6667, 0.4847], ["Ga", 0.3333, 0.1667, 0.4847], ["Ga", 0.5, 0.5, 0.4847], ["Ga", 0.6667, 0.8333, 0.4847], ["Ga", 0.5, 0.0, 0.4847], ["Ga", 0.6667, 0.3333, 0.4847], ["Ga", 0.8333, 0.6667, 0.4847], ["Ga", 0.8333, 0.1667, 0.4847], ["N", 0.1667, 0.6667, 0.4712], ["N", 0.3333, 1.0, 0.4712], ["N", 0.1667, 0.1667, 0.4712], ["N", 0.3333, 0.5, 0.4712], ["N", 0.5, 0.8333, 0.4712], ["N", 0.5, 0.3333, 0.4712], ["N", 0.6667, 0.6667, 0.4712], ["N", 0.8333, 1.0, 0.4712], ["N", 0.6667, 0.1667, 0.4712], ["N", 0.8333, 0.5, 0.4712], ["N", 0.0, 0.8333, 0.4712], ["N", 1.0, 0.3333, 0.4712], ["Ga", 0.1667, 0.6667, 0.4297], ["Ga", 0.3333, 1.0, 0.4297], ["Ga", 0.1667, 0.1667, 0.4297], ["Ga", 0.3333, 0.5, 0.4297], ["Ga", 0.5, 0.8333, 0.4297], ["Ga", 0.5, 0.3333, 0.4297], ["Ga", 0.6667, 0.6667, 0.4297], ["Ga", 0.8333, 1.0, 0.4297], ["Ga", 0.6667, 0.1667, 0.4297], ["Ga", 0.8333, 0.5, 0.4297], ["Ga", 0.0, 0.8333, 0.4297], ["Ga", 1.0, 0.3333, 0.4297], ["N", 0.0, 0.5, 0.4161], ["N", 0.1667, 0.8333, 0.4161], ["N", 0.0, 0.0, 0.4161], ["N", 0.1667, 0.3333, 0.4161], ["N", 0.3333, 0.6667, 0.4161], ["N", 0.3333, 0.1667, 0.4161], ["N", 0.5, 0.5, 0.4161], ["N", 0.6667, 0.8333, 0.4161], ["N", 0.5, 0.0, 0.4161], ["N", 0.6667, 0.3333, 0.4161], ["N", 0.8333, 0.6667, 0.4161], ["N", 0.8333, 0.1667, 0.4161], ["Ga", 0.0, 0.5, 0.3746], ["Ga", 0.1667, 0.8333, 0.3746], ["Ga", 0.0, 0.0, 0.3746], ["Ga", 0.1667, 0.3333, 0.3746], ["Ga", 0.3333, 0.6667, 0.3746], ["Ga", 0.3333, 0.1667, 0.3746], ["Ga", 0.5, 0.5, 0.3746], ["Ga", 0.6667, 0.8333, 0.3746], ["Ga", 0.5, 0.0, 0.3746], ["Ga", 0.6667, 0.3333, 0.3746], ["Ga", 0.8333, 0.6667, 0.3746], ["Ga", 0.8333, 0.1667, 0.3746], ["N", 0.1667, 0.6667, 0.361], ["N", 0.3333, 1.0, 0.361], ["N", 0.1667, 0.1667, 0.361], ["N", 0.3333, 0.5, 0.361], ["N", 0.5, 0.8333, 0.361], ["N", 0.5, 0.3333, 0.361], ["N", 0.6667, 0.6667, 0.361], ["N", 0.8333, 1.0, 0.361], ["N", 0.6667, 0.1667, 0.361], ["N", 0.8333, 0.5, 0.361], ["N", 0.0, 0.8333, 0.361], ["N", 1.0, 0.3333, 0.361], ["H", 0.3333, 1.0, 0.3394], ["H", 0.1667, 0.1667, 0.3394], ["H", 0.3333, 0.5, 0.3394], ["H", 0.5, 0.8333, 0.3394], ["H", 0.6667, 0.6667, 0.3394], ["H", 0.6667, 0.1667, 0.3394], ["H", 0.8333, 0.5, 0.3394], ["H", 0.0, 0.8333, 0.3394], ["H", 1.0, 0.3333, 0.3394], ["Ga", 0.9986, 0.5076, 0.0003], ["Ga", 0.1681, 0.8374, 0.0023], ["Ga", 0.0019, 0.0091, 0.9985], ["Ga", 0.1629, 0.3457, 0.9969], ["Ga", 0.3359, 0.6692, 0.9994], ["Ga", 0.3328, 0.1694, 0.9999], ["Ga", 0.5016, 0.4998, 0.0022], ["Ga", 0.6676, 0.8361, 0.0038], ["Ga", 0.5048, 0.0013, 0.0008], ["Ga", 0.6683, 0.3334, 0.9968], ["Ga", 0.8311, 0.6675, 0.0046], ["Ga", 0.8327, 0.1678, 0.9975], ["N", 0.1707, 0.6711, 0.0136], ["N", 0.3362, 0.0021, 0.0135], ["N", 0.1674, 0.1778, 0.0124], ["N", 0.3347, 0.5023, 0.013], ["N", 0.501, 0.8337, 0.0155], ["N", 0.5018, 0.3313, 0.0129], ["N", 0.6677, 0.6702, 0.0158], ["N", 0.8356, 0.003, 0.0134], ["N", 0.6697, 0.1703, 0.0129], ["N", 0.8268, 0.4988, 0.0145], ["N", 0.9996, 0.8381, 0.014], ["N", 0.9955, 0.3382, 0.0127], ["Ga", 0.1676, 0.6669, 0.055], ["Ga", 0.3346, 0.0007, 0.0551], ["Ga", 0.1669, 0.1693, 0.0541], ["Ga", 0.3325, 0.4998, 0.0545], ["Ga", 0.4993, 0.8331, 0.0558], ["Ga", 0.501, 0.3323, 0.0545], ["Ga", 0.6664, 0.6671, 0.0565], ["Ga", 0.8346, 0.0015, 0.0549], ["Ga", 0.6681, 0.1679, 0.0542], ["Ga", 0.8317, 0.4981, 0.0554], ["Ga", 0.0001, 0.835, 0.0555], ["Ga", 0.9992, 0.3334, 0.0542], ["N", 0.0, 0.5, 0.0686], ["N", 0.1667, 0.8333, 0.0686], ["N", 0.0, 0.0, 0.0686], ["N", 0.1667, 0.3333, 0.0686], ["N", 0.3333, 0.6667, 0.0686], ["N", 0.3333, 0.1667, 0.0686], ["N", 0.5, 0.5, 0.0686], ["N", 0.6667, 0.8333, 0.0686], ["N", 0.5, 0.0, 0.0686], ["N", 0.6667, 0.3333, 0.0686], ["N", 0.8333, 0.6667, 0.0686], ["N", 0.8333, 0.1667, 0.0686], ["Ga", 0.0, 0.5, 0.1101], ["Ga", 0.1667, 0.8333, 0.1101], ["Ga", 0.0, 0.0, 0.1101], ["Ga", 0.1667, 0.3333, 0.1101], ["Ga", 0.3333, 0.6667, 0.1101], ["Ga", 0.3333, 0.1667, 0.1101], ["Ga", 0.5, 0.5, 0.1101], ["Ga", 0.6667, 0.8333, 0.1101], ["Ga", 0.5, 0.0, 0.1101], ["Ga", 0.6667, 0.3333, 0.1101], ["Ga", 0.8333, 0.6667, 0.1101], ["Ga", 0.8333, 0.1667, 0.1101], ["N", 0.1667, 0.6667, 0.1237], ["N", 0.3333, 1.0, 0.1237], ["N", 0.1667, 0.1667, 0.1237], ["N", 0.3333, 0.5, 0.1237], ["N", 0.5, 0.8333, 0.1237], ["N", 0.5, 0.3333, 0.1237], ["N", 0.6667, 0.6667, 0.1237], ["N", 0.8333, 1.0, 0.1237], ["N", 0.6667, 0.1667, 0.1237], ["N", 0.8333, 0.5, 0.1237], ["N", 0.0, 0.8333, 0.1237], ["N", 1.0, 0.3333, 0.1237], ["Ga", 0.1667, 0.6667, 0.1652], ["Ga", 0.3333, 1.0, 0.1652], ["Ga", 0.1667, 0.1667, 0.1652], ["Ga", 0.3333, 0.5, 0.1652], ["Ga", 0.5, 0.8333, 0.1652], ["Ga", 0.5, 0.3333, 0.1652], ["Ga", 0.6667, 0.6667, 0.1652], ["Ga", 0.8333, 1.0, 0.1652], ["Ga", 0.6667, 0.1667, 0.1652], ["Ga", 0.8333, 0.5, 0.1652], ["Ga", 0.0, 0.8333, 0.1652], ["Ga", 1.0, 0.3333, 0.1652], ["N", 0.0, 0.5, 0.1788], ["N", 0.1667, 0.8333, 0.1788], ["N", 0.0, 0.0, 0.1788], ["N", 0.1667, 0.3333, 0.1788], ["N", 0.3333, 0.6667, 0.1788], ["N", 0.3333, 0.1667, 0.1788], ["N", 0.5, 0.5, 0.1788], ["N", 0.6667, 0.8333, 0.1788], ["N", 0.5, 0.0, 0.1788], ["N", 0.6667, 0.3333, 0.1788], ["N", 0.8333, 0.6667, 0.1788], ["N", 0.8333, 0.1667, 0.1788], ["Ga", 0.0, 0.5, 0.2203], ["Ga", 0.1667, 0.8333, 0.2203], ["Ga", 0.0, 0.0, 0.2203], ["Ga", 0.1667, 0.3333, 0.2203], ["Ga", 0.3333, 0.6667, 0.2203], ["Ga", 0.3333, 0.1667, 0.2203], ["Ga", 0.5, 0.5, 0.2203], ["Ga", 0.6667, 0.8333, 0.2203], ["Ga", 0.5, 0.0, 0.2203], ["Ga", 0.6667, 0.3333, 0.2203], ["Ga", 0.8333, 0.6667, 0.2203], ["Ga", 0.8333, 0.1667, 0.2203], ["N", 0.1667, 0.6667, 0.2338], ["N", 0.3333, 1.0, 0.2338], ["N", 0.1667, 0.1667, 0.2338], ["N", 0.3333, 0.5, 0.2338], ["N", 0.5, 0.8333, 0.2338], ["N", 0.5, 0.3333, 0.2338], ["N", 0.6667, 0.6667, 0.2338], ["N", 0.8333, 1.0, 0.2338], ["N", 0.6667, 0.1667, 0.2338], ["N", 0.8333, 0.5, 0.2338], ["N", 0.0, 0.8333, 0.2338], ["N", 1.0, 0.3333, 0.2338], ["H", 0.3333, 1.0, 0.2555], ["H", 0.1667, 0.1667, 0.2555], ["H", 0.3333, 0.5, 0.2555], ["H", 0.5, 0.8333, 0.2555], ["H", 0.6667, 0.6667, 0.2555], ["H", 0.6667, 0.1667, 0.2555], ["H", 0.8333, 0.5, 0.2555], ["H", 0.0, 0.8333, 0.2555], ["H", 1.0, 0.3333, 0.2555], ["O", 0.2946, 0.7331, 0.665], ["O", 0.5239, 0.7886, 0.822], ["O", 0.7893, 0.6067, 0.6321], ["O", 0.5454, 0.9829, 0.964], ["O", 0.7799, 0.2007, 0.734], ["Si", 0.6572, 0.3439, 0.6893], ["O", 0.523, 0.2127, 0.675], ["O", 0.8044, 0.0381, 0.8203], ["O", 0.0945, 0.1209, 0.6781], ["O", 0.5692, 0.285, 0.9095], ["O", 0.6928, 0.7229, 0.6685], ["B", 0.7708, 0.6833, 0.8204], ["O", 0.2805, 0.125, 0.6355], ["O", 0.4802, 0.4471, 0.8823], ["Si", 0.5149, 0.8379, 0.9507], ["O", 0.5337, 0.2691, 0.8067], ["Si", 0.2141, 0.7583, 0.7201], ["Si", 0.9349, 0.2212, 0.7314], ["Si", 0.7138, 0.3147, 0.9253], ["O", 0.1284, 0.9267, 0.8602], ["Si", 0.6621, 0.5798, 0.6531], ["O", 0.0174, 0.7164, 0.9195], ["O", 0.3403, 0.949, 0.8842], ["O", 0.9705, 0.6537, 0.7819], ["O", 0.6088, 0.6437, 0.918], ["O", 0.6728, 0.5455, 0.8165], ["O", 0.8464, 0.3604, 0.6217], ["O", 0.3114, 0.4749, 0.9172], ["Si", 0.161, 0.4393, 0.8116], ["Si", 0.6921, 0.866, 0.6637], ["O", 0.2931, 0.5729, 0.8267], ["O", 0.0054, 0.645, 0.8714], ["Si", 0.1661, 0.0557, 0.7905], ["Si", 0.9819, 0.7783, 0.8641], ["O", 0.3529, 0.1843, 0.8737], ["O", 0.1606, 0.784, 0.7497], ["Si", 0.9848, 0.7141, 0.9518], ["O", 0.066, 0.4896, 0.7947], ["O", 0.6709, 0.3356, 0.7233], ["B", 0.437, 0.138, 0.816], ["O", 0.7582, 0.199, 0.9172], ["O", 0.2568, 0.3941, 0.7345], ["O", 0.8144, 0.4195, 0.8137], ["Si", 0.8735, 0.1561, 0.9272], ["Si", 0.5085, 0.3168, 0.8809], ["O", 0.8378, 0.0105, 0.9105], ["O", 0.2417, 0.3898, 0.7901], ["O", 0.3718, 0.8813, 0.7115], ["O", 0.3234, 0.7921, 0.8388], ["O", 0.8432, 0.4081, 0.7593], ["Si", 0.178, 0.4192, 0.651], ["Si", 0.6614, 0.6644, 0.95], ["B", 0.5138, 0.8178, 0.8896], ["Si", 0.9933, 0.5768, 0.9026], ["O", 0.1801, 0.0203, 0.9143], ["Si", 0.2471, 0.0239, 0.8834], ["O", 0.1085, 0.5353, 0.9126], ["O", 0.7241, 0.8589, 0.8614], ["O", 0.2246, 0.6164, 0.7225], ["B", 0.7632, 0.3147, 0.7391], ["O", 0.904, 0.8276, 0.8874], ["O", 0.0155, 0.2389, 0.7611], ["B", 0.9588, 0.0683, 0.6882], ["O", 0.3156, 0.137, 0.9618], ["O", 0.4579, 0.6806, 0.8812], ["B", 0.0703, 0.7771, 0.7704], ["O", 0.454, 0.9877, 0.6578], ["O", 0.0249, 0.3656, 0.7135], ["O", 0.9745, 0.0788, 0.8625], ["B", 0.3819, 0.7151, 0.8291], ["Si", 0.1704, 0.0241, 0.9481], ["Si", 0.6931, 0.8708, 0.8279], ["O", 0.8293, 0.7074, 0.9589], ["O", 0.8639, 0.1426, 0.9611], ["Si", 0.1432, 0.1289, 0.6452], ["O", 0.0354, 0.0265, 0.96], ["Si", 0.1842, 0.2954, 0.7621], ["O", 0.6575, 0.4826, 0.6795], ["O", 0.0093, 0.3301, 0.6559], ["O", 0.0501, 0.2998, 0.8298], ["Si", 0.427, 0.8667, 0.6803], ["O", 0.2204, 0.5348, 0.6268], ["O", 0.1438, 0.8163, 0.6357], ["O", 0.0155, 0.5645, 0.6556], ["O", 0.5671, 0.8589, 0.6834], ["O", 0.0659, 0.0849, 0.8109], ["O", 0.1124, 0.7544, 0.6942], ["O", 0.8366, 0.4581, 0.9105], ["O", 0.2528, 0.464, 0.6814], ["Si", 0.9239, 0.4913, 0.7876], ["O", 0.6269, 0.3571, 0.8567], ["Si", 0.1405, 0.7221, 0.6616], ["O", 0.5424, 0.9239, 0.8711], ["Si", 0.4585, 0.5573, 0.9003], ["O", 0.7912, 0.338, 0.6768], ["O", 0.9853, 0.5892, 0.9674], ["Si", 0.1529, 0.4284, 0.9282], ["O", 0.1295, 0.8611, 0.9622], ["O", 0.9423, 0.0965, 0.7156], ["O", 0.4776, 0.0704, 0.8352], ["O", 0.6449, 0.7998, 0.9626], ["O", 0.5475, 0.1637, 0.6252], ["B", 0.5066, 0.126, 0.6531], ["Si", 0.8613, 0.9472, 0.8813], ["O", 0.033, 0.2734, 0.9177], ["Si", 0.4187, 0.9369, 0.8561], ["O", 0.0783, 0.8968, 0.7798], ["Si", 0.1937, 0.4637, 0.7131], ["O", 0.0036, 0.0222, 0.6291], ["O", 0.1939, 0.2963, 0.6339], ["O", 0.661, 0.8884, 0.6314], ["O", 0.3716, 0.7074, 0.9615], ["O", 0.7452, 0.7822, 0.8093], ["O", 0.8906, 0.726, 0.8357], ["O", 0.5343, 0.85, 0.9175], ["O", 0.5175, 0.5128, 0.6349], ["O", 0.2123, 0.1657, 0.7641], ["Si", 0.9112, 0.3995, 0.6537], ["O", 0.1546, 0.425, 0.9626], ["Si", 0.6637, 0.3974, 0.8235], ["Si", 0.9721, 0.1282, 0.83], ["O", 0.5602, 0.5221, 0.9657], ["O", 0.8425, 0.9936, 0.6725], ["O", 0.3028, 0.0736, 0.8068], ["O", 0.7014, 0.3314, 0.9589]]}, "definitions": "The barrier for holes is the channel's valence edge less the insulator's, and that for electrons is the insulator's conduction edge less the channel's. By our own rule, the glass's valence edge passes over one filled level for every 20 anions, which in oxides usually puts it 0.2 to 0.7 eV under the highest, and with nitrogen can put it further. Its conduction edge passes over up to as many empty levels that are spread over fewer than ten atoms.", "run_times": ["r²SCAN and HSE06 on the channel's crystal (4 atoms): 11 s on 16 vCPUs (Intel Xeon).", "melt, quench and vibrations of the glass with PET-MAD, 6 runs (116 atoms): 1,017 to 2,958 s each on 4 vCPUs (AMD EPYC, Intel Xeon).", "r²SCAN relaxation of the glass in the DFT code, 6 runs (116 atoms): 87 to 425 s each on 16 vCPUs (AMD EPYC, Intel Xeon).", "levels of the glass in the DFT code, once with HSE06 and twice with dielectric-dependent PBE0, 6 runs (116 atoms): 215 to 599 s each on 16 vCPUs (AMD EPYC, Intel Xeon).", "melt and quench of the insulator on the channel with PET-MAD, 10 runs (293 atoms): 1,166 to 1,856 s each on 16 vCPUs (AMD EPYC).", "r²SCAN relaxation of the stack in the DFT code, 10 runs (383 atoms): 202 to 1,067 s each on 16 vCPUs (AMD EPYC, Intel Xeon)."]}